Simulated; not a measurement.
{"formula": "Ba2CaO2F2", "space_group": "I4/mmm", "property": "surface energy and band edges", "of": {"face": "(1 0 1)", "termination": "half a plane of CaO, with F at 0.76 Å beneath it as cut"}, "method": {"name": "r²SCAN on a slab, with HSE06 for the band edges that are marked so", "program": "dft", "known_error": "In our tests on ten faces, ionisation energies were on average 0.4 eV off in HSE06 and 0.8 in r²SCAN, and up to 1.1 and 1.7 too low (MgO), and seven faces' affinities 0.3 and 0.4 eV off on average, and up to 0.9 and 1.2; the surface energy is untested."}, "notes": ["The band edges are the crystal's own, and leave out the face's states in the gap.", "The cut leaves half of one plane on each side, and a face that ends in a whole plane can have very different values.", "The cut breaks 12.8 Ba–F (3.23 Å), 6.4 Ba–O (2.78 Å), 3.2 Ca–F (2.39 Å) and 3.2 Ca–O (2.22 Å) bonds per nm², for the two new faces together.", "The slab is bare and stoichiometric. A learned potential (PET-OMat) chose its cut and starting positions, from which r²SCAN relaxed it, with its middle held. A reconstruction may have been missed.", "The remaining notes are on the crystal's structure and ground state.", "The gap in r²SCAN is typically 20 to 30% too narrow, by our tests."], "caution": "Some of these results are doubtful; see the notes after them.", "values": {"surface_energy_J_per_m2": null, "ionisation_energy_eV": 3.7, "electron_affinity_eV": 0.42, "ionisation_energy_hse06_eV": 4.39, "electron_affinity_hse06_eV": 0.12, "gap_at_face_eV": 2.74, "filled_surface_states_above_valence_top_eV": 0.14, "empty_surface_states_below_conduction_bottom_eV": 0.4, "tensile_surface_stress_averaged_over_directions_N_per_m": 0.3, "outer_atoms_move_out_from_slab_middle_A": {"Ca": -0.18, "O": -0.18}}, "structure": {"cell": {"a": 4.445, "c": 13.334}, "sites": [["Ba", "4e", 0, 0, 0.3749], ["Ca", "2a", 0, 0, 0], ["O", "4c", 0, 0.5, 0], ["F", "4e", 0, 0, 0.1795]], "relaxed_in": "r²SCAN", "starting_structure": "a calculated one from the Alexandria database", "slab": {"atoms": 84, "thickness_A": 25.3, "surface_cell": {"a": 4.45, "b": 14.06, "gamma": 90.0}}}, "ground_state": {"method": "r²SCAN", "program": "dft", "energy_above_hull_meV_per_atom": 96, "magnetic_order": "none"}, "notes_on_the_results": {"notes": ["Relaxed in a learned potential, the crystal would itself distort in this face's cell. That may have lowered the surface energy by up to 0.08 J/m², so it isn't given as a value. The slab's free planes may have distorted too, so its other values are less sure.", "Relaxing moves F atoms by up to 1.1 Å, so the values are of a face that has rearranged, and may no longer end as it was cut.", "The lowest of the face's empty states lies only 0.82 eV under the vacuum level, and so may reach well outside the face.", "Another cut of this face, which the learned potential puts about as low or lower, wasn't calculated to the end or failed a check."]}, "run_times": {"this_property": ["The learned potential PET-OMat, first guess at the structure, which DFT may not use (7 atoms): 9 s on 4 vCPUs (AMD EPYC).", "The learned potential PET-OMat, screening and relaxations of candidate slabs, 3 runs (at most 128 atoms): from 64 s (1 face) to 5.1 min (12 faces) on 16 vCPUs, summing to 7.4 min.", "r²SCAN relaxation in a fixed cell, 2 runs (16 k-points, cell with vacuum): 21 s (14 atoms, 4 steps) and 25 s (21 atoms, 2 steps) on 4 vCPUs (Intel Xeon).", "r²SCAN relaxation in a fixed cell, 8 runs (cell with vacuum): from 12 s (28 atoms, 16 k-points, 6 steps) to 98 s (84 atoms, 4 k-points, 8 steps) on 16 vCPUs, summing to 6.5 min.", "r²SCAN single point, 11 runs: from 10 s (7 atoms, 100 k-points) to 77 s (28 atoms, 15 k-points, cell with vacuum) on 4 vCPUs (Intel Xeon), summing to 4.8 min.", "r²SCAN single point, 10 runs (cell with vacuum): from 16 s (42 atoms, 15 k-points) to 63 s (84 atoms, 9 k-points) on 16 vCPUs, summing to 5.2 min.", "r²SCAN single point with band energies, 5 runs (cell with vacuum): from 7 s (21 atoms, 25 k-points, bands at 23 k-points) to 3.0 min (84 atoms, 9 k-points, bands at 17 k-points) on 16 vCPUs, summing to 7.4 min.", "r²SCAN single point with band energies (7 atoms, 75 k-points, bands at 1 k-point): 7 s on 4 vCPUs (Intel Xeon).", "HSE06 single point with band energies (7 atoms, 75 k-points, bands at 1 k-point): 15 s on 16 vCPUs (Intel Xeon).", "HSE06 single point, 4 runs (cell with vacuum): from 17 s (14 atoms, 9 k-points) to 98 s (56 atoms, 4 k-points) on 16 vCPUs, summing to 2.8 min.", "Together these used 8.3 vCPU-hours.", "These runs were for 5 cuts of its faces together."]}}